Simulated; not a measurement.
{"formula": "AgHgTeI", "space_group": "R3m", "property": "orbital make-up of the electronic states", "method": {"name": "r²SCAN+rVV10, with Löwdin's projections of the states", "program": "our DFT code", "known_error": "In our tests on 61 crystals, our DFT code and VASP agreed within 0.05 eV on a centre and 1 point on a share nine times in ten, but another choice of orbitals often changes a share by 10 to 60% of itself, and typically moves a centre by 0.1 eV, or by 0.3 for an early metal's d and 0.7 for a metal's p."}, "notes": ["Our DFT code projects the states on free atoms' orbitals, made orthogonal by Löwdin's method, and our own script averages over energy, so counts and shares are approximate.", "A shell's centre is the mean energy of the middle 80% of its filled states, over all its element's atoms, and its marks are the means around their 10% and 90% points. Its count includes its share of the bonds, so a formally empty shell has one too.", "Energies are from the valence-band top, and states are counted down to −12 eV, or −17 for Hg 5d, Te 5s, Te 5p and I 5p. A shell may have gaps between its marks, so its centre is a mean and needn't be a level. Weight in a distant band can pull a mark far out, and the centre too.", "The shares of the highest filled and the lowest empty state are means over any states that are degenerate with them. Those within 0.3 eV can differ, since a flatter band nearby can outweigh that state.", "These states are calculated without spin–orbit coupling, which would split Hg 5d, I 5p and Te 5p, and could mix or swap the make-up of the band edges.", "The remaining notes are on the crystal's structure and ground state.", "r²SCAN+rVV10 puts Cu's and Ag's filled d levels too high, so such a compound's gap is typically 0.6 to 1.1 eV too narrow, and can close.", "With spin–orbit coupling a gap in r²SCAN+rVV10 is usually too narrow, so it needn't be nearer the real one than the gap without."], "caution": "Some of these results are doubtful; see the notes after them.", "values": {"filled_shells": {"Ag 4d": {"electrons_per_atom": 9.9, "centre_eV": -3.43, "lower_mark_eV": -4.3, "upper_mark_eV": -1.7}, "Hg 5d": {"electrons_per_atom": 10.0, "centre_eV": -6.91, "lower_mark_eV": -7.3, "upper_mark_eV": -6.1}, "Te 5s": {"electrons_per_atom": 1.9, "centre_eV": -11.23, "lower_mark_eV": -11.6, "upper_mark_eV": -6.9}, "Te 5p": {"electrons_per_atom": 4.8, "centre_eV": -2.34, "lower_mark_eV": -5.9, "upper_mark_eV": -0.7}, "I 5p": {"electrons_per_atom": 5.5, "centre_eV": -2.78, "lower_mark_eV": -4.5, "upper_mark_eV": -1.0}}, "shares_within_0.3_eV_of_the_valence_band_top_percent": {"Te 5p": 59, "I 5p": 21, "Ag 4d": 11, "Hg 5d": 6, "the rest": 3}, "shares_within_0.3_eV_of_the_conduction_band_bottom_percent": {"Te 5p": 29, "Te 5s": 13, "I 5p": 5, "Hg 5d": 2, "Ag 4d": 2, "the rest": 49}, "shares_of_the_highest_filled_state_percent": {"Te 5p": 66, "I 5p": 15, "Ag 4d": 8, "Hg 5d": 7, "the rest": 3}, "shares_of_the_lowest_empty_state_percent": {"Te 5p": 27, "Te 5s": 15, "Hg 5d": 2, "I 5p": 1, "Ag 4d": 1, "the rest": 54}}, "structure": {"cell": {"a": 4.625, "c": 22.645}, "sites": [["Ag", "3a", 0, 0, 0], ["Hg", "3a", 0, 0, 0.487], ["Te", "3a", 0, 0, 0.1207], ["I", "3a", 0, 0, 0.621]], "relaxed_in": "r²SCAN+rVV10", "starting_structure": "a calculated one from the Alexandria database"}, "ground_state": {"method": "r²SCAN+rVV10", "program": "our DFT code", "energy_above_hull_meV_per_atom": 40, "magnetic_order": "none"}, "notes_on_the_results": {"notes": ["At the conduction-band bottom the band is so light that few k-points lie near it, so the shares within 0.3 eV of it may be off by 10 points.", "The rest of the states lies in shells that aren't named, such as most elements' outer s, or in no orbital, as between the atoms. At the conduction-band bottom it is so large that the named shells are a poor description. Most metals' empty p shells aren't projected on, so their neighbours' counts and shares take in part of that weight."]}, "run_times": {"this_property": ["Our DFT code, r²SCAN+rVV10 single point with density of states (4 atoms, 8×8×8 k-mesh, 14×14×14 k-mesh for the density of states): 12 s on 16 vCPUs (AMD EPYC)."]}}